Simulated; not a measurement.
{"formula": "Cs2BaPuO6", "space_group": "Fm-3m", "property": "relaxed structure and formation energy", "method": {"name": "r²SCAN", "program": "dft", "known_error": "On compounds of Pa to Cm in our tests, with or without rVV10, it missed over 50 measured formation enthalpies by 0.07 to 0.08 eV per atom and 147 volumes by 2.2% on average."}, "notes": ["A learned potential took the relaxation's first steps, and DFT finished it. No distortion of lower symmetry was looked for, except any that an order of spins or orbitals brings, so the crystal may be unstable against one.", "The values with spin–orbit coupling rest on a further run, with no atom moved. All the others leave it out. With Pa to Cm we haven't tested the coupling's effect on the formation energy against measurement, and it can differ much between functionals and between programs.", "The hull is built from a list of measured and predicted phases of these elements, in the same method. Most of those were relaxed by a learned potential and then loosely by DFT, which in a few left the potential's cell as it was.", "In our tests the cohesive energies of Th to Cm missed by up to 1 eV per atom.", "The density takes Pu's mass number as 244.", "The formation energy is relative to bcc Cs, bcc Ba, distorted δ-Pu (not its usual form, antiferromagnetic in r²SCAN, unlike the real metal) and O₂ molecules.", "Our list of phases has no other structure of this formula, so none was compared.", "Plutonium has no stable isotope, so this crystal is radioactive.", "Its two gaps alone don't show whether spin–orbit coupling has inverted the bands.", "Where empty 5f levels set the gap, that in r²SCAN can be far narrower than a hybrid functional's, and we haven't tested it against measurement.", "With spin–orbit coupling a gap in r²SCAN is usually too narrow, unless the bands are inverted, so it needn't be nearer the real one than the gap without."], "caution": "Some of these results are doubtful; see the notes after them.", "values": {"formation_energy_eV_per_atom": -2.307, "energy_above_hull_meV_per_atom": 55, "cohesive_energy_eV_per_atom": 4.68, "band_gap_eV": 0.58, "gap_is_direct": true, "least_direct_gap_eV": 0.58, "density_g_per_cm3": 6.26, "volume_Å3_per_atom": 19.71, "magnetic_order": "none", "formation_energy_with_spin_orbit_eV_per_atom": -2.386, "band_gap_with_spin_orbit_eV": 0.21, "least_direct_gap_with_spin_orbit_eV": 0.23, "dimensions_of_bonding": 3, "is_polar": false, "nearest_neighbours_Å": {"Pu–O": 1.97, "Ba–O": 2.65, "Cs–O": 3.28}, "neighbours": {"Cs": "12 O at 3.28 Å [distorted CsO₁₂ cuboctahedron]", "Ba": "6 O at 2.65 Å [BaO₆ octahedron]", "Pu": "6 O at 1.97 Å [PuO₆ octahedron]", "O": "1 Pu at 1.97 Å, 1 Ba at 2.65 Å and 4 Cs at 3.28 Å"}, "lowest_mixture_of_other_formulas": [{"formula": "CsBa2PuO6", "space_group": "P2_1/c", "share_of_atoms": 0.5, "formation_energy_eV_per_atom": -2.719, "structure_is_from": "Alexandria"}, {"formula": "Cs2PuO4", "space_group": "I4/mmm", "share_of_atoms": 0.35, "formation_energy_eV_per_atom": -2.454, "structure_is_from": "the Materials Project"}, {"formula": "CsO2", "space_group": "C2/c", "share_of_atoms": 0.15, "formation_energy_eV_per_atom": -0.957, "structure_is_from": "our own calculations"}], "energy_above_that_mixture_meV_per_atom": 55}, "structure": {"cell": {"a": 9.238}, "sites": [["Cs", "8c", 0.25, 0.25, 0.25], ["Ba", "4a", 0, 0, 0], ["Pu", "4b", 0.5, 0.5, 0.5], ["O", "24e", 0.2871, 0, 0]], "relaxed_in": "r²SCAN", "before_relaxation": {"source": "a calculated one from the Alexandria database", "space_group": "Fm-3m", "cell": {"a": 9.349}, "sites": [["Cs", "8c", 0.25, 0.25, 0.25], ["Ba", "4a", 0, 0, 0], ["Pu", "4b", 0.5, 0.5, 0.5], ["O", "24e", 0.2875, 0, 0]]}}, "notes_on_the_results": {"notes": ["With a gap as narrow as this crystal's, r²SCAN can put the wrong valley lowest, as it does in Ge.", "Through its 6 O, Ba shares corners with 6 Pu. Through its 6 O, Pu shares corners with 6 Ba. That count leaves out Cs.", "No moments survive from a start with parallel spins. The first, coarse run had moments, which died in the relaxation.", "The band gap is direct, at Γ."]}, "run_times": {"relaxation_and_ground_state": ["The learned potential PET-OMat, first guess at the structure, which DFT may not use (10 atoms): 14 s on 4 vCPUs (Intel Xeon).", "r²SCAN single point, 4 runs (10 atoms): from 8 s (4×4×4 k-mesh) to 30 s (4×4×4 k-mesh, spin-polarised) on 4 vCPUs (Intel Xeon), summing to 67 s.", "r²SCAN relaxation, 2 runs (10 atoms, 6×6×6 k-mesh, spin-polarised, 4 steps): 13 to 23 s each on 16 vCPUs.", "r²SCAN single point with band energies, 2 runs (10 atoms, 5×5×5 k-mesh): 9 s (bands at 2 k-points) and 15 s (bands at 29 k-points) on 4 vCPUs (Intel Xeon).", "r²SCAN+SOC single point with band energies (10 atoms, 4×4×4 k-mesh, bands at 7 k-points): 42 s on 4 vCPUs (Intel Xeon).", "r²SCAN+SOC single point with band energies (10 atoms, 4×4×4 k-mesh, with a search for the band edges over many further k-points): 27 s on 16 vCPUs (Intel Xeon).", "Together these used 27 vCPU-minutes."]}}